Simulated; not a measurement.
{"material": "A free film of polar orthorhombic (Pca2₁) HfO2 with (010) faces, 6 layers of cations thick, at its crystal's own lattice, bare", "series": ["A free film of HfO2, about 1.5 nm thick, at its crystal's own lattice, bare. What changes is the phase and its face.", "A free film of HfO2 with faces that come from the fluorite cube's {100}, 6 layers of cations thick, at its crystal's own lattice, bare. What changes is the phase and its face.", "A free film of a compound in the phase polar orthorhombic (Pca2₁) with (010) faces, 6 layers of cations thick, at its crystal's own lattice, bare. What changes is the compound.", "A free film of polar orthorhombic (Pca2₁) HfO2 with (010) faces, at its crystal's own lattice, bare. What changes is the thickness.", "A free film of polar orthorhombic (Pca2₁) HfO2 with (010) faces, 6 layers of cations thick, bare. What changes is the strain.", "A free film of polar orthorhombic (Pca2₁) HfO2 with (010) faces, 6 layers of cations thick, at its crystal's own lattice, with both faces ended alike. What changes is the ending.", "A free film of polar orthorhombic (Pca2₁) HfO2 with (010) faces, 6 layers of cations thick, at its crystal's own lattice, bare. What changes is the cell, in which a larger one allows more reconstructions."], "method": "Plane-wave PAW DFT in VASP 6.6.1, with static nuclei and a 600 eV cutoff, on a neutral periodic film of Hf12O24 with 14 Å of vacuum and a dipole correction. It was cut from the crystal's r²SCAN+rVV10 structure (indexed on a cell of 5.225, 5.015 and 5.038 Å at 90.0°, 90.0° and 90.0°), with a face of 5.038 × 5.225 Å at 90.0°. Energies are on a 2×2 k-mesh that is shifted off Γ. Levels are on a 2×2 one with Γ, which can miss a band's edge, and so are HSE06's energies, as differences from r²SCAN+rVV10's. One-shot HSE06 is HSE06's energy and levels on r²SCAN+rVV10's orbitals, without self-consistency. There is no vibrational energy, substrate or electrode. The learned potential PET-MAD, with an electrostatic term of ours, relaxed 299 arrangements of a face on 2 cuts of the crystal, with the inside held, and then 56 whole films. It also relaxed 44 starts made from the forms that like films take at another thickness or strain, in a smaller cell or in a like compound. With steps from PET-MAD, r²SCAN+rVV10 relaxed 10 structures, and this is the lowest that keeps the phase. The others ended +0.14, +0.26, +0.28, +0.28, +0.40, +0.52, -0.78, -1.31 and -1.45 eV from it. No larger cell was searched, and no other phase unless this film or a like one fell into it. Every atom was free, with no symmetry. The other functionals' values are single points on that structure and on its crystal's. By our own marks, a film keeps its phase if at most a twentieth of its middle layers' bonds break, as few are new, and as vectors they lie within 0.35 Å of the crystal's on average. A bond that moves by over 1.2 Å counts as broken.", "known_errors": ["r²SCAN+rVV10's bare surface energies, as means over Wulff shapes, against 17 measured on oxides, nearly all by calorimetry on powders: 28% off on average (our mark is 25%), and 7 are too large in size; the changes between them are 79% off (mark 50%), and 37 of 49 go the right way. This missed our marks. The measurements disagree too: monoclinic ZrO2 has 3.45 J/m² by its heat of solution (Radha et al., 2009), and 1.93 by that of adsorbing water (Drazin and Castro, 2015).", "r²SCAN+rVV10's shifts of the outer atoms, against 18 from diffraction on TiO2, Al2O3, MgO and ZnO: 64% off on average (our mark is 40%), and 12 are too large in size; 16 of 18 have the right sign. This missed our marks.", "The crystals' ionisation energies in HSE06, one-shot or self-consistent, against 9 from photoemission on oxides and GaN: 7% off on average (our mark is 10%), and 3 are too large in size; the changes between them are 71% off (mark 50%), and 24 of 27 go the right way. This missed our marks.", "A search with twice the effort, from another seed, found a lower form, by over 0.02 J/m², in 0 of 40 bare films that keep their phase. The largest gain was 0.00 J/m², or 0% of their mean surface energy.", "The records give the forms so found, but a film with no such start may have missed as much.", "In PBEsol, Quantum ESPRESSO's energies for each area differ from VASP's by 1.1% on average, in 82 of our bare films.", "On average over the 348 of our bare HfO2 films that had both, one-shot HSE06 differs from self-consistent HSE06 by 0.3% in the energy for each area, +0.05 eV (+0.6%) in the ionisation energy and +0.13 eV (+2.5%) in the gap.", "Another code, our DFT code, with its own PAW files, puts the polar, antipolar and tetragonal crystals' r²SCAN+rVV10 energies over the monoclinic's within 2.1 meV per cation of VASP's, and within 3.5%."], "doubts": ["Some of these results are doubtful; see the notes after them."], "thickness_at_the_crystal's_density_nm": 1.5, "r²SCAN+rVV10_phase": "Of the 40 bonds that its middle has as cut, it has broken 0, and it has made 0 new. As vectors they lie 0.05 Å from the crystal's. The coordination there is 6.9. So it keeps its phase. It is only metastable, as another film that was found lies 1.45 eV a cell (121 meV per cation) lower in r²SCAN+rVV10, at the same lattice. Of the 44 bonds that that one's middle has as cut, it has broken 8, and it has made 3 new. As vectors they lie 0.81 Å from the crystal's. The coordination there is 6.6. So it has left its phase, as it was cut. Of the compound's crystals that we calculated, each turned and strained to fit, the nearest to its middle is monoclinic (P2₁/c), with the atoms a root-mean-square 0.07 Å off, and the next is non-polar orthorhombic (Pbcn), at 0.38 Å.", "energies": {"about": "The film's energy over that of its crystal, for the area of its two faces, so it's their mean.", "surface_energy_J_per_m2": {"r²SCAN+rVV10": 2.33, "r²SCAN": 2.08, "PBEsol": 1.915, "LDA": 2.131, "one-shot HSE06": 1.934, "HSE06": 1.928, "spread_as_percent_of_the_main_value": 18}, "the_compound's_usual_phase": "monoclinic (P2₁/c)", "the_film's_energy_over_that_phase's_crystal_meV_per_cation": {"r²SCAN+rVV10": 682.7, "r²SCAN": 631.3, "PBEsol": 584.5, "LDA": 632.1, "one-shot HSE06": 601.4, "HSE06": 600.4}, "its_own_crystal's_part_of_that_meV_per_cation": {"r²SCAN+rVV10": 44.8, "r²SCAN": 61.7, "PBEsol": 60.0, "LDA": 48.6, "one-shot HSE06": 71.9, "HSE06": 72.4}}, "r²SCAN+rVV10_stress": {"about": "The film's stress beyond its crystal's, as the mean of its two faces. It's positive where a face would shrink, and x is along the cell's first axis.", "surface_stress_N_per_m": {"xx": -2.23, "yy": 1.14, "xy": 0.01}}, "r²SCAN+rVV10_polarisation": {"cations'_mean_shift_against_the_anions_along_x_y_and_the_normal_A": {"in_the_crystal": [-0.287, 0.0, 0.0], "in_the_film's_middle": [-0.296, 0.0, 0.0]}, "about_that_shift": "The film's is the crystal's, plus the mean change in each middle cation's offset from the centre of the 8 anions that are its nearest in the unstrained crystal.", "that_shift_in_the_middle_along_the_crystal's_as_percent_of_it": 103}, "levels_eV": {"the_top's_vacuum_over_the_bottom's": {"r²SCAN+rVV10": 0.0, "r²SCAN": 0.0, "PBEsol": 0.0, "LDA": 0.0, "HSE06": 0.0}, "about_the_edges": "Against the vacuum beside each face. The film's own edges are its last filled and first empty levels, wherever in the film they lie. The crystal's edges are those of the bulk, placed by the mean potential at the middle layers' cations, so they leave out surface states and confinement.", "the_film's_own_edges": {"r²SCAN+rVV10": {"top": {"ionisation_energy": 7.44, "electron_affinity": 3.11}, "bottom": {"ionisation_energy": 7.44, "electron_affinity": 3.11}, "gap": 4.32}, "one-shot HSE06": {"top": {"ionisation_energy": 8.18, "electron_affinity": 2.68}, "bottom": {"ionisation_energy": 8.18, "electron_affinity": 2.68}, "gap": 5.51}, "HSE06": {"top": {"ionisation_energy": 8.16, "electron_affinity": 2.76}, "bottom": {"ionisation_energy": 8.16, "electron_affinity": 2.75}, "gap": 5.4}}, "the_crystal's_edges": {"r²SCAN+rVV10": {"top": {"ionisation_energy": 7.85, "electron_affinity": 2.85}, "bottom": {"ionisation_energy": 7.85, "electron_affinity": 2.84}, "gap": 5.01}, "one-shot HSE06": {"top": {"ionisation_energy": 8.61, "electron_affinity": 2.33}, "bottom": {"ionisation_energy": 8.61, "electron_affinity": 2.33}, "gap": 6.27}, "HSE06": {"top": {"ionisation_energy": 8.61, "electron_affinity": 2.42}, "bottom": {"ionisation_energy": 8.6, "electron_affinity": 2.42}, "gap": 6.18}}, "a_triplet's_energy_over_this_state_in_r²SCAN+rVV10": "about 4.9. "}, "r²SCAN+rVV10_structure": {"about": "Coordinations are Hoppe's effective ones, with their weighted bond lengths. An anion's charge is Bader's, with its hydrogens'. A face's anions are those down to 1.2 Å under its outer layer of cations.", "space_group_within_0.05_A": "Pca2_1", "its_cut_leaves_two_like_faces": true, "the_crystal": {"coordination": 6.8, "bond_A": 2.131, "bader_charge_e": 2.66, "anions": ["4 O on 3 cations at 2.10 Å, -1.32 e", "4 O on 4 cations at 2.17 Å, -1.34 e"]}, "layers_of_cations_from_the_top": {"coordination": [5.4, 6.8, 6.9, 6.9, 6.8, 5.4], "bond_A": [2.075, 2.127, 2.135, 2.135, 2.127, 2.075], "bader_charge_e": [2.57, 2.65, 2.66, 2.66, 2.65, 2.57]}, "spacings_between_them_A": [2.249, 2.692, 2.312, 2.692, 2.248], "their_changes_from_the_crystal's_percent": [-3.4, 0.2, -0.7, 0.2, -3.4], "each_face's_anions_and_any_foreign_ones_inside": {"top": ["2 O on 2 cations at 1.98 Å, -1.23 e", "2 O on 4 cations at 2.21 Å, -1.36 e"], "bottom": ["2 O on 2 cations at 1.98 Å, -1.23 e", "2 O on 4 cations at 2.21 Å, -1.36 e"]}, "cell_A": [[5.038, 0.0, 0.0], [0.0, 5.225, 0.0], [0.0, 0.0, 28.2]], "fractional_positions": {"O": "0.8922 0.6440 0.7509; 0.3922 0.8431 0.7509; 0.9818 0.2225 0.6873; 0.4819 0.2647 0.6872; 0.4949 0.7411 0.6657; 0.9949 0.7460 0.6657; 0.6119 0.1209 0.6026; 0.1119 0.3662 0.6026; 0.1179 0.8686 0.5746; 0.6179 0.6185 0.5746; 0.4942 0.2543 0.5079; 0.9942 0.2328 0.5078; 0.9943 0.7328 0.4922; 0.4942 0.7543 0.4921; 0.6179 0.1185 0.4254; 0.1179 0.3686 0.4254; 0.1119 0.8662 0.3974; 0.6119 0.6209 0.3974; 0.4949 0.2411 0.3343; 0.9949 0.2460 0.3343; 0.4818 0.7646 0.3128; 0.9818 0.7224 0.3127; 0.3921 0.3431 0.2491; 0.8922 0.1440 0.2491", "Hf": "0.2223 0.5587 0.7162; 0.7223 0.9284 0.7162; 0.2401 0.0374 0.6365; 0.7401 0.4498 0.6364; 0.2458 0.5300 0.5410; 0.7457 0.9572 0.5410; 0.7458 0.4571 0.4590; 0.2458 0.0300 0.4590; 0.7401 0.9497 0.3636; 0.2401 0.5374 0.3635; 0.2223 0.0586 0.2838; 0.7223 0.4284 0.2838"}}, "notes_on_the_results": {"doubts": ["Any faces with which it leaves its phase are passed over, so its faces needn't be those that it has at other thicknesses.", "No barrier towards the lower film was calculated, so this one may only rest on a shoulder on the way there."]}, "run_times": ["a crystal's r²SCAN+rVV10 relaxation in VASP, with steps from PET-MAD, 6 runs (12 atoms): 264 to 519 s each on 8 vCPUs (AMD EPYC).", "a search of the faces with the learned potential PET-MAD, 3 runs (36 atoms): 121 to 389 s each on 16 vCPUs (AMD EPYC).", "a film's r²SCAN+rVV10 relaxation in VASP, with steps from PET-MAD, 10 runs (36 atoms): 285 to 602 s each on 16 vCPUs (AMD EPYC, Intel Xeon).", "relaxations with the learned potential PET-MAD, 7 runs (36 atoms): 43 to 92 s each on 8 vCPUs (AMD EPYC, Intel Xeon).", "a film's single points in VASP, in r²SCAN+rVV10, r²SCAN, PBEsol and the LDA, with Bader's charges by critic2 (36 atoms): 494 s on 16 vCPUs (AMD EPYC).", "a film's r²SCAN+rVV10 single point in VASP, as a triplet (36 atoms): 1,358 s on 16 vCPUs (AMD EPYC).", "a film's one-shot HSE06 single point in VASP, after one in r²SCAN+rVV10 (36 atoms): 344 s on 16 vCPUs (AMD EPYC).", "a film's HSE06 single point in VASP, after one in r²SCAN+rVV10 (36 atoms): 1,395 s on 32 vCPUs (Intel Xeon).", "a crystal's single points in VASP, in r²SCAN+rVV10, r²SCAN, PBEsol and the LDA, with Bader's charges by critic2, 2 runs (12 atoms): 212 to 257 s each on 8 vCPUs (AMD EPYC).", "a crystal's one-shot HSE06 single point in VASP, after one in r²SCAN+rVV10, 3 runs (12 atoms): 124 to 157 s each on 8 vCPUs (AMD EPYC).", "a crystal's HSE06 single point in VASP, after one in r²SCAN+rVV10 (12 atoms): 361 s on 16 vCPUs (AMD EPYC).", "a crystal's HSE06 single point in VASP, after one in r²SCAN+rVV10, 2 runs (12 atoms): 583 to 599 s each on 32 vCPUs (AMD EPYC).", "a crystal's r²SCAN+rVV10 relaxation in VASP, with steps from PET-MAD, 3 runs (12 to 24 atoms): 415 to 482 s each on 16 vCPUs (AMD EPYC).", "a crystal's single points in VASP, in r²SCAN+rVV10, r²SCAN, PBEsol and the LDA, with Bader's charges by critic2 (12 atoms): 176 s on 16 vCPUs (AMD EPYC)."]}